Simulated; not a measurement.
{"formula": "In4GaBi", "space_group": "Immm", "property": "optical response and colour of a metal", "method": {"name": "r²SCAN", "program": "dft", "known_error": "In our tests on 21 metals, its reflectance near 633 nm missed the measured one by 4 percentage points in the median, but by 19 to 28 in copper, TiN and AuAl₂, and in an earlier test by 38 in VN."}, "notes": ["The spectrum is that of independent particles, without local fields or spin–orbit coupling. The free electrons' damping isn't calculated, but taken as 0.1 eV. The transitions between bands are smeared by 0.1 eV, and their lifetimes, which would smooth peaks and dips, are left out.", "A reflectance is a flat surface's at normal incidence, and the colour is that of its mirror reflection in daylight. They and ε are means over polarisations. The film is free-standing and has that mean ε, and the sunlight is AM1.5G. The sphere is far smaller than the wavelength, and a value for a range is a mean over photon energy.", "The lowest plasmon is taken as the first energy at which ε₁ rises through zero with an ε₂ under 2, or under 5 if that zero is sharp. The strongest peak of energy loss can lie far higher. Over 8 eV ε₁ often grazes zero, so the plasmon can be many eV wide, and another zero could have counted. Its energy hasn't been tested against measurement."], "caution": "The crystal's structure or ground state is in some doubt; see the notes after the results.", "values": {"unscreened_plasma_energy_of_free_electrons_eV": 5.53, "least_unscreened_plasma_energy_over_polarisations_eV": 5.01, "polarisation_of_plasmon_and_onset": "along a", "lowest_plasmon_eV": 11.28, "interband_onset_eV": null, "reflectance_percent": {"450 nm": 82, "550 nm": 81, "633 nm": 81, "650 nm": 81}, "permittivity_at_633_nm": {"ε1": -33, "ε2": 28}, "interband_ε2": {"0.5 eV": 169, "0.75 eV": 121, "1 eV": 91, "1.25 eV": 61, "1.5 eV": 46, "2 eV": 26, "3 eV": 8.7, "5 eV": 1.9}, "plasmonic_quality_−ε1/ε2_at_633_nm": 1.2, "colour_CIELAB": {"L*": 92, "a*": 0, "b*": -1, "C*": 1}, "sunlight_absorbed_by_an_opaque_piece_percent": 18, "daylight_through_a_10_nm_film_percent": 12, "width_of_hyperbolic_range_eV": 0.0, "absorption_of_a_small_sphere_in_water_um2_per_um3": {"400 to 700 nm": 6.1, "700 to 1350 nm": 1.7}, "mean_interband_ε2_from_800_to_2500_nm": 92}, "structure": {"cell": {"a": 5.237, "b": 7.996, "c": 15.69}, "sites": [["In", "4g", 0, 0.3186, 0], ["In", "4i", 0, 0, 0.1755], ["In", "8l", 0, 0.2344, 0.3694], ["Ga", "4e", 0.2581, 0, 0], ["Bi", "4j", 0.5, 0, 0.2936]], "relaxed_in": "r²SCAN", "starting_structure": "a calculated one from the Alexandria database"}, "ground_state": {"method": "r²SCAN", "program": "dft", "energy_above_hull_meV_per_atom": 99, "magnetic_order": "none"}, "notes_on_the_results": {"notes": ["The free electrons' plasma energy is 5.53 eV (6.3 along a, 5.0 along b and 5.2 along c). The plasmon is given for light polarised along a, where the crystal conducts best. With the transitions between bands, the lowest plasmon lies at 11.28 eV, where that polarisation's ε₁ rises through zero and ε₂, with the free electrons' part, is 0.19.", "For light polarised along a, the ε₂ of the transitions between bands is already over 1 at 0.3 eV, the lowest energy that is looked at, so no onset is given. A clear window, in which it stays under 1 just above the plasmon, is looked for only where the plasmon lies under 5 eV.", "At 633 nm, depending on the polarisation, it reflects 85% along a, 78% along b and 81% along c, a contrast of 7 points.", "The absorption of a small sphere of it in water has no strong, clear peak between 0.5 and 5 eV, but rises to 90 μm² per μm³ by 5 eV. The sphere's plasmon needs ε₁ near −3.5 and a small ε₂.", "The remaining notes are on the crystal's structure and ground state.", "The crystal's relaxation began in space group C2/m with 12 atoms in the primitive cell, and ended within 0.03 Å of the higher symmetry of space group Immm.", "Started from a learned potential's guess instead, DFT relaxes the crystal into another form, with space group C2/m and 27.34 Å³ per atom, which is 20 meV per atom lower, and which the energy above the hull doesn't count."]}, "run_times": {"this_property": ["r²SCAN single point with independent-particle optics (12 atoms, 192 k-points, 96-point k-mesh for the optics, 172 bands, k·p interpolation between the k-points): 66 s on 16 vCPUs (Intel Xeon)."]}}